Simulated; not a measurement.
{"formula": "La2NiCu3", "space_group": "Pmm2", "property": "plasma frequency and Fermi velocity", "method": {"name": "r²SCAN", "program": "The DFT code and BoltzTraP2 26.3.1", "known_error": "In our tests on 28 metals, its plasma frequencies missed the measured ones by 13% in the median and were mostly too high, most of all in the magnets Fe and FeSn, at 1.7 and 2.6 times the measured."}, "notes": ["BoltzTraP2 interpolated the bands from 276 irreducible k-points. The sums over the Fermi surface are at 300 K, without spin–orbit coupling. The plasma frequency is Drude's, unscreened. All electrons are taken to have one mean free path λ, which isn't calculated. Correlations that make electrons heavier are left out."], "values": {"plasma_frequency_eV": 4.54, "rms_fermi_velocity_1e5_m_per_s": 4.57, "resistivity_times_mean_free_path_1e-16_ohm_m2": 11.8, "lowest_plasma_frequency_eV": 3.83, "highest_plasma_frequency_eV": 5.02, "resistivity_times_mean_free_path_along_best_axis_1e-16_ohm_m2": 9.89, "resistivity_times_mean_free_path_along_worst_axis_1e-16_ohm_m2": 15.2}, "structure": {"cell": {"a": 3.9, "b": 4.259, "c": 7.308}, "sites": [["La", "1a", 0, 0, 0], ["La", "1b", 0, 0.5, 0.4813], ["Ni", "1c", 0.5, 0, 0.3195], ["Cu", "1c", 0.5, 0, 0.6529], ["Cu", "1d", 0.5, 0.5, 0.158], ["Cu", "1d", 0.5, 0.5, 0.8221]], "relaxed_in": "r²SCAN", "starting_structure": "a calculated one from the Materials Project"}, "ground_state": {"method": "r²SCAN", "program": "dft", "energy_above_hull_meV_per_atom": 6, "magnetic_order": "none"}, "notes_on_the_results": {"notes": ["The plasma frequency is 5.02 eV along b, 4.68 along c and 3.83 along a, with a root mean square of 4.54. On their own k-mesh, these sums have 0.76 states per eV and atom at the Fermi level.", "The resistivity times λ is 9.89 × 10⁻¹⁶ Ω m² along b, 11.4 along c and 15.2 along a, with a harmonic mean of 11.8."]}, "run_times": {"this_property": ["r²SCAN single point with band energies (6 atoms, 392 k-points, bands at 120 k-points): 27 s on 4 vCPUs (AMD EPYC).", "r²SCAN single point with band energies, 2 runs (6 atoms, 392 k-points): 13 s (bands at 276 k-points) and 15 s (bands at 320 k-points) on 16 vCPUs (AMD EPYC).", "BoltzTraP2, band interpolation and Boltzmann transport, 2 runs (6 atoms, 6 bands): 5 s (120 irreducible k-points) and 5 s (276 irreducible k-points) on 4 vCPUs (AMD EPYC).", "Together these used 9.9 vCPU-minutes."]}}